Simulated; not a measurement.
{"formula": "Sc4ZnGaO", "space_group": "Cmcm", "property": "plasma frequency and Fermi velocity", "method": {"name": "r²SCAN", "program": "The DFT code and BoltzTraP2 26.3.1", "known_error": "In our tests on 28 metals, its plasma frequencies missed the measured ones by 13% in the median and were mostly too high, most of all in the magnets Fe and FeSn, at 1.7 and 2.6 times the measured."}, "notes": ["BoltzTraP2 interpolated the bands from 375 irreducible k-points. The sums over the Fermi surface are at 300 K, without spin–orbit coupling. The plasma frequency is Drude's, unscreened. All electrons are taken to have one mean free path λ, which isn't calculated. Correlations that make electrons heavier are left out."], "values": {"plasma_frequency_eV": 1.82, "rms_fermi_velocity_1e5_m_per_s": 2.21, "resistivity_times_mean_free_path_1e-16_ohm_m2": 36.4, "lowest_plasma_frequency_eV": 1.67, "highest_plasma_frequency_eV": 1.91, "resistivity_times_mean_free_path_along_best_axis_1e-16_ohm_m2": 33.0, "resistivity_times_mean_free_path_along_worst_axis_1e-16_ohm_m2": 41.0}, "structure": {"cell": {"a": 5.993, "b": 14.26, "c": 5.991}, "sites": [["Sc", "4c", 0, 0.077, 0.25], ["Sc", "4c", 0, 0.4203, 0.25], ["Sc", "8d", 0.25, 0.25, 0], ["Zn", "4c", 0, 0.883, 0.25], ["Ga", "4c", 0, 0.6152, 0.25], ["O", "4c", 0, 0.2499, 0.25]], "relaxed_in": "r²SCAN", "starting_structure": "a calculated one from the Alexandria database"}, "ground_state": {"method": "r²SCAN", "program": "dft", "energy_above_hull_meV_per_atom": 95, "magnetic_order": "none"}, "notes_on_the_results": {"notes": ["The plasma frequency is 1.91 eV along b, 1.88 along c and 1.67 along a, with a root mean square of 1.82. On their own k-mesh, these sums have 0.48 states per eV and atom at the Fermi level.", "The resistivity times λ is 33.0 × 10⁻¹⁶ Ω m² along c, 35.9 along b and 41.0 along a, with a harmonic mean of 36.4."]}, "run_times": {"this_property": ["r²SCAN single point with band energies, 5 runs (14 atoms, 200 k-points): from 7 s (bands at 62 k-points) to 45 s (bands at 320 k-points) on 16 vCPUs, summing to 1.9 min.", "BoltzTraP2, band interpolation and Boltzmann transport, 3 runs (14 atoms, 8 bands): from 2 s (62 irreducible k-points) to 3 s (375 irreducible k-points) on 4 vCPUs (AMD EPYC), summing to 7 s.", "Together these used 31 vCPU-minutes."]}}